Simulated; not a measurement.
{"formula": "Ba2Fe7O18", "space_group": "P-1", "property": "Bader charges", "method": {"name": "r²SCAN+U (U = 2.5 eV on Fe), with Bader's analysis of the density", "program": "our DFT code", "known_error": "In our tests on over 100 crystals, our DFT code's and VASP's mean charges of an element differed by 0.01 e in the median, and by about 0.3 e at most, in perchlorates, where our DFT code's match a calculation with all the electrons."}, "notes": ["Sites are numbered by element in the order of the structure's list, and are given only where an element's atoms differ by 0.05 e or more.", "A Bader charge is not an oxidation state: in a salt it's usually smaller, and in an alloy it also counts how the atoms share the space.", "Our own script averages the atoms' charges, and gives any maximum of the density on a bond between two like atoms of a non-metal or metalloid to those atoms.", "The remaining notes are on the crystal's structure and ground state.", "In our tests on oxides, the gap in r²SCAN with a U missed measured ones by 0.5 eV on average, and was about as often too wide as too narrow.", "r²SCAN+U can choose the wrong magnetic order, or give one to a crystal that really has none."], "values": {"mean_charges_e": {"Ba": 1.69, "Fe": 1.98, "O": -0.96}, "charges_of_unlike_sites_e": {"O1": -0.91, "O2": -0.95, "O3": -0.95, "O4": -1.0, "O5": -1.0, "O6": -1.01, "O7": -0.95, "O8": -0.93, "O9": -0.9}, "mean_basin_volumes_Å3": {"Ba": 21.4, "Fe": 6.6, "O": 11.6}}, "structure": {"cell": {"a": 6.666, "b": 6.906, "c": 7.205, "alpha": 94.31, "beta": 92.37, "gamma": 115.61}, "sites": [["Ba", "2i", 0.3157, 0.6893, 0.1323], ["Fe", "1a", 0, 0, 0], ["Fe", "2i", 0.1759, 0.8645, 0.6733], ["Fe", "2i", 0.1824, 0.3836, 0.6909], ["Fe", "2i", 0.4022, 0.2789, 0.3815], ["O", "2i", 0.0877, 0.7728, 0.4341], ["O", "2i", 0.0902, 0.2814, 0.9036], ["O", "2i", 0.1, 0.597, 0.7618], ["O", "2i", 0.1271, 0.15, 0.2532], ["O", "2i", 0.251, 0.9893, 0.9231], ["O", "2i", 0.2882, 0.1741, 0.6111], ["O", "2i", 0.3222, 0.512, 0.4806], ["O", "2i", 0.4682, 0.5602, 0.8061], ["O", "2i", 0.4966, 0.9074, 0.6652]], "relaxed_in": "r²SCAN+U (U = 2.5 eV on Fe)", "starting_structure": "a guess, made by putting other elements into another crystal's structure, and relaxing or resizing it with learned potentials"}, "ground_state": {"method": "r²SCAN+U", "program": "our DFT code", "energy_above_hull_meV_per_atom": 142, "magnetic_order": "antiferromagnetic"}, "run_times": {"this_property": ["Our DFT code, r²SCAN+U single point with Bader charges (54 atoms, 192 k-points, spin-polarised): 6.2 min on 32 vCPUs (AMD EPYC)."]}}